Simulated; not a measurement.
{"formula": "ZnMoO4", "space_group": "P2/c", "property": "barrier to an ion's migration", "of": {"ion": "Zn", "charge": 2, "mechanism": "vacancy", "path": "the easiest that leads in all three directions"}, "method": {"name": "r²SCAN in a supercell, on paths from nudged elastic bands in the learned potential PET-MAD", "program": "The DFT code, with UPET 0.3.1 and ASE 3.30 for the paths", "known_error": "For doubly charged ions in crystals without moments we have compared only four barriers with measurements, which plain r²SCAN missed by 0.1 to 0.3 eV, three of them too low."}, "notes": ["The barrier is the least energy, above the lowest form of one isolated vacancy, at which the hops that were found join into one network in three directions. The energy to make the vacancy, its binding to other defects, and zero-point motion are left out.", "The supercell has 48 atoms and repeats every 8.9 Å, with the crystal's lattice held. The vacancy is made by removing Zn²⁺, against a uniform background charge, so no polaron goes with it.", "The potential's own figures and the size corrections come from structures that the learned potential PET-MAD relaxed and DFT didn't. The potential was trained on r²SCAN, and has no notion of charge.", "Each energy has its own size correction, for the strain between the defect and its periodic copies, which the potential finds in a cell of 288 atoms. By a sum over point charges, the charge's interaction with its copies makes the barrier too high by about 2.7 eV divided by the static permittivity, which wasn't calculated.", "The search follows a limited number of forms and hops, and can miss a lower path.", "Fixed settings of the search for hops, unless a run says otherwise: BFGS relaxes the defect's forms to 0.015 eV/Å or for 150 steps, whichever comes first. Each hop is first relaxed halfway along, in up to 5 of the roomiest ways past the atoms in between. Only hops that may bear on a barrier, and a few more, get a band, by one of those ways. Another way gets one only if its middle lies below that band's top, so a lower way can be missed. A band starts with 5 to 9 images between its ends, and has springs of 1 eV/Å² and the improved tangent. FIRE moves it to 0.3 eV/Å or for 25 steps, and then, with its top image climbing and looser limits for the others, to 0.04 eV/Å or for 80 steps. A band that passes a resting place is split there. A top image that hasn't settled is then moved on its own, by BFGS. A hop is given up if its ends relax to other places, if over 0.12 eV/Å is left on its top image, or if an atom jumps over 2.2 Å between images. In a larger cell BFGS relaxes each form and saddle to 0.01 eV/Å or for 110 steps, with a saddle kept from moving along its band. Any band still running 120 minutes into the search is stopped, and so is any relaxation at 180 minutes.", "Fixed settings of DFT's correction of a hop: it takes up to 10 quasi-Newton steps, which start from the potential's force constants and move no atom over 0.2 Å. They end once the next is predicted to change the energy by under 0.02 eV, or 0.06 after the last that is allowed, and that change is added. A saddle whose first forces reach 0.15 eV/Å (rms) is also tested by a step off it, if any step is left.", "The remaining notes are on the crystal's structure and ground state.", "The gap in r²SCAN is typically 20 to 30% too narrow, by our tests."], "structure": {"cell": {"a": 4.677, "b": 5.742, "c": 4.869, "beta": 90.12}, "sites": [["Zn", "2e", 0, 0.1873, 0.25], ["Mo", "2f", 0.5, 0.6898, 0.25], ["O", "4g", 0.2444, 0.1233, 0.5942], ["O", "4g", 0.2825, 0.3945, 0.0598]], "relaxed_in": "r²SCAN", "starting_structure": "a calculated one from the Materials Project"}, "values": {"barrier_in_all_three_directions_eV": 1.69, "hops_calculated_in_DFT": [{"between": "two Zn sites", "length_Å": 4.34, "direction": "in the bc plane", "saddle_above_the_lowest_form_eV": 1.53}, {"between": "two Zn sites", "length_Å": 4.68, "direction": "along a", "saddle_above_the_lowest_form_eV": 1.69}], "neighbours_of_the_moving_ion": {"at_the_limiting_saddle": "5 O at 1.93 to 2.26 Å, 1 more O at 2.30 Å and 4 Mo at 2.80 to 3.25 Å", "nearest_other_atom_there": "O at 3.23 Å", "nearest_O_there_had_they_not_moved": "1.80 to 2.32 Å", "nearest_O_when_it_is_on_its_lattice_site": "6 at 2.01 to 2.25 Å"}, "size_correction_in_the_barrier_eV": -0.28, "by_the_learned_potential_alone": {"barrier_in_all_three_directions_eV": 1.71, "energies_along_the_limiting_hop_without_size_correction_eV": [0.0, 0.39, 1.15, 1.69, 1.95, 1.99, 1.96, 1.72, 1.17, 0.4, 0.0], "limiting_hop_bows_by_Å": 0.3}}, "ground_state": {"method": "r²SCAN", "program": "dft", "energy_above_hull_meV_per_atom": 0, "magnetic_order": "none"}, "notes_on_the_results": {"notes": ["The path also needs 1 other kind of hop, with a lower saddle, which this calculation left to the potential.", "On the potential's vacancy and saddle, r²SCAN found forces of 0.17 eV/Å (rms). Relaxing them in r²SCAN moved atoms by up to 0.47 Å. That took 1 step for the vacancy and 6 steps for the saddle.", "Of 7 candidate hops, the potential has a finished band for 5. With no correction for the cell's size, it has the limiting hop's top at 1.99 eV. The lowest hops that this calculation left to the potential are one of 3.25 Å in the bc plane, with its top at 1.43 eV; one of 4.87 Å along c, at 2.16 eV; one of 5.74 Å along b, at 3.53 eV. Those with no finished band include one of 5.70 Å, whose roughly relaxed middle lies at 3.46 eV.", "The easiest path, which crosses the crystal along c, takes 1.25 eV, by a calculation that rests partly on structures which only the potential relaxed.", "In the supercell the potential has 1.43 eV for the saddle that limits its own easiest path, and on the same structures, with no atom moved, a second potential, PET-OMat, has 1.59 eV."]}, "run_times": {"this_property": ["The learned potential PET-MAD, relaxations and nudged elastic bands for a vacancy's hops, then single points of the smaller cell in PET-OMat (47 atoms, at least 5 paths, minima and saddles relaxed again with 287 atoms): 8.7 min on 16 vCPUs (AMD EPYC).", "The learned potential PET-MAD, finite-difference Hessian to precondition DFT's steps, 3 runs (47 atoms): 28 to 40 s each on 4 vCPUs (Intel Xeon), summing to 99 s.", "r²SCAN single point, 13 runs (47 atoms, 1 k-point, charged cell): 8 to 14 s each on 4 vCPUs (AMD EPYC), summing to 2.2 min.", "Together these used 2.6 vCPU-hours."]}}